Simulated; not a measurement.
{"formula": "BaLa2Ag3", "space_group": "P4/mmm", "property": "optical response and colour of a metal", "method": {"name": "r²SCAN", "program": "dft", "known_error": "In our tests on 21 metals, its reflectance near 633 nm missed the measured one by 4 percentage points in the median, but by 19 to 28 in copper, TiN and AuAl₂, and in an earlier test by 38 in VN."}, "notes": ["The spectrum is that of independent particles, without local fields or spin–orbit coupling. The free electrons' damping isn't calculated, but taken as 0.1 eV. The transitions between bands are smeared by 0.1 eV, and their lifetimes, which would smooth peaks and dips, are left out.", "A reflectance is a flat surface's at normal incidence, and the colour is that of its mirror reflection in daylight. They and ε are means over polarisations. The film is free-standing and has that mean ε, and the sunlight is AM1.5G. The sphere is far smaller than the wavelength, and a value for a range is a mean over photon energy. The dip is the lowest clear local minimum from 390 to 750 nm, and its place is only rough.", "r²SCAN puts the filled d bands of Ag too high, so any transitions from them begin too low, in a true metal by some tenths of an eV. r²SCAN misplaces the f levels of La, so the transitions from or to them are unreliable.", "The lowest plasmon is taken as the first energy at which ε₁ rises through zero with an ε₂ under 2, or under 5 if that zero is sharp. The strongest peak of energy loss can lie far higher. Over 8 eV ε₁ often grazes zero, so the plasmon can be many eV wide, and another zero could have counted. Its energy hasn't been tested against measurement."], "structure": {"cell": {"a": 3.909, "c": 11.664}, "sites": [["Ba", "1a", 0, 0, 0], ["La", "2g", 0, 0, 0.3391], ["Ag", "1d", 0.5, 0.5, 0.5], ["Ag", "2h", 0.5, 0.5, 0.1985]], "relaxed_in": "r²SCAN", "starting_structure": "a calculated one from the Alexandria database"}, "values": {"unscreened_plasma_energy_of_free_electrons_eV": 4.09, "least_unscreened_plasma_energy_over_polarisations_eV": 3.22, "polarisation_of_plasmon_and_onset": "across c", "lowest_plasmon_eV": 9.93, "interband_onset_eV": null, "reflectance_percent": {"450 nm": 41, "550 nm": 49, "633 nm": 46, "650 nm": 45}, "permittivity_at_633_nm": {"ε1": -0.82, "ε2": 11}, "dip_in_reflectance": {"wavelength_nm": 510, "reflectance_percent": 37}, "interband_ε2": {"0.5 eV": 52, "0.75 eV": 31, "1 eV": 20, "1.25 eV": 12, "1.5 eV": 10, "2 eV": 12, "3 eV": 8.3, "5 eV": 5.7}, "plasmonic_quality_−ε1/ε2_at_633_nm": 0.07, "colour_CIELAB": {"L*": 74, "a*": 3, "b*": 6, "C*": 6}, "sunlight_absorbed_by_an_opaque_piece_percent": 44, "daylight_through_a_10_nm_film_percent": 42, "width_of_hyperbolic_range_eV": 0.0, "absorption_of_a_small_sphere_in_water_um2_per_um3": {"400 to 700 nm": 27, "700 to 1350 nm": 10}, "mean_interband_ε2_from_800_to_2500_nm": 23}, "ground_state": {"method": "r²SCAN", "program": "dft", "energy_above_hull_meV_per_atom": 23, "magnetic_order": "none"}, "notes_on_the_results": {"notes": ["The free electrons' plasma energy is 4.09 eV (4.5 across c and 3.2 along c). The plasmon is given for light polarised across c, where the crystal conducts best. That polarisation's ε₁ first rises through zero at 2.47 eV, but with an ε₂ of 8.0 that is too damped to count as a plasmon. The lowest zero that is sharp, or has little loss, is the plasmon at 9.93 eV.", "Up to 8 eV, the mean ε₂ of the transitions between bands has a local peak of 7.0 at 4.0 eV. For light polarised across c, the ε₂ of the transitions between bands is already over 1 at 0.3 eV, the lowest energy that is looked at, so no onset is given. A clear window, in which it stays under 1 just above the plasmon, is looked for only where the plasmon lies under 5 eV.", "At 633 nm, depending on the polarisation, it reflects 45% across c and 47% along c, a contrast of 2 points.", "Between 0.5 and 5 eV, a small sphere of it in water absorbs with its most prominent peak at 3.44 eV, where its cross-section for each volume is 52 μm² per μm³ and ε is −1.0 + 5.8i for the polarisation that absorbs most. By 5 eV that cross-section has risen further, to 70. The sphere's plasmon needs ε₁ near −3.5 and a small ε₂.", "From 4.34 eV to 4.59 eV, ε₁ is negative for one polarisation and positive for another, and that is the widest of several such stretches. But to count as hyperbolic it has to be larger in size than ε₂ in both, and no such range is 0.05 eV wide. Within that stretch it comes nearest at 4.44 eV, where ε is −0.41 + 5.1i across c and 0.37 + 5.4i along c."]}, "run_times": {"this_property": ["r²SCAN single point with independent-particle optics (6 atoms, 324 k-points, 162-point k-mesh for the optics, 125 bands, k·p interpolation between the k-points): 66 s on 4 vCPUs (AMD EPYC)."]}}